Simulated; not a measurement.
{"formula": "Rh2AgZn3", "space_group": "Cmmm", "property": "relaxed structure and formation energy", "method": {"name": "r²SCAN", "program": "dft", "known_error": "On alloys and other crystals with few anions or none in our tests, it missed measured formation enthalpies by 0.05 eV per atom and volumes by 1.5% on average. Its competing phases and elements may have used any of our builds. Put on one zero, their energies agreed within 0.13 meV per atom in nine of ten, but about one magnetic run in fifty ended in another state."}, "notes": ["A learned potential took the relaxation's first steps, and DFT finished it. No distortion of lower symmetry was looked for, except any that an order of spins or orbitals brings, so the crystal may be unstable against one.", "The hull is built from a list of measured and predicted phases of these elements, in the same method. Most of those were relaxed by a learned potential and then loosely by DFT, which in a few left the potential's cell as it was.", "In our tests the cohesive energies of 22 transition metals missed by 0.4 eV per atom on average, and a compound carries its elements' errors in proportion.", "The states at the Fermi level are averaged over about 0.1 eV.", "A label such as Zn1 counts that element's sites, in the structure's order.", "The formation energy is relative to fcc Rh, fcc Ag and hcp Zn.", "Our list of phases has no other structure of this formula, so none was compared."], "values": {"formation_energy_eV_per_atom": -0.373, "energy_above_hull_meV_per_atom": 0, "cohesive_energy_eV_per_atom": 3.4, "band_gap_eV": 0.0, "states_at_fermi_level_per_eV_per_atom": 0.14, "unenhanced_sommerfeld_coefficient_mJ_per_K2_per_mol_of_atoms": 0.33, "density_g_per_cm3": 10.16, "volume_Å3_per_atom": 13.89, "magnetic_order": "none", "dimensions_of_bonding": 3, "is_polar": false, "nearest_neighbours_Å": {"Rh–Zn": 2.56, "Ag–Zn": 2.62}, "neighbours": {"Rh": "8 Zn (2 at 2.56, 2 at 2.59 and 4 at 2.63 Å), 2 Ag at 2.94 Å and 4 Rh (2 at 3.10 and 2 at 3.11 Å)", "Ag": "8 Zn (4 at 2.62 and 4 at 2.74 Å), 4 Rh at 2.94 Å and 2 Ag at 3.10 Å", "Zn1": "4 Rh at 2.56 Å, 4 Ag at 2.62 Å and 6 Zn (4 at 3.09 and 2 at 3.10 Å)", "Zn2": "6 Rh (2 at 2.59 and 4 at 2.63 Å), 2 Ag at 2.74 Å and 6 Zn (2 at 2.81, 2 at 3.09 and 2 at 3.10 Å)"}, "lowest_mixture_of_other_formulas": [{"formula": "Rh3AgZn4", "space_group": "P4/mmm", "share_of_atoms": 0.667, "formation_energy_eV_per_atom": -0.398, "structure_is_by_analogy": true}, {"formula": "RhZn2", "space_group": "Cmcm", "share_of_atoms": 0.25, "formation_energy_eV_per_atom": -0.428, "structure_is_from": "Alexandria"}, {"formula": "Ag", "share_of_atoms": 0.083}], "energy_above_that_mixture_meV_per_atom": -1}, "structure": {"cell": {"a": 4.226, "b": 12.736, "c": 3.096}, "sites": [["Rh", "4i", 0, 0.3398, 0], ["Ag", "2a", 0, 0, 0], ["Zn", "2c", 0.5, 0, 0.5], ["Zn", "4j", 0, 0.1771, 0.5]], "relaxed_in": "r²SCAN", "before_relaxation": {"source": "a calculated one from the Alexandria database", "space_group": "Cmmm", "cell": {"a": 4.282, "b": 12.898, "c": 3.133}, "sites": [["Rh", "4i", 0, 0.3396, 0], ["Ag", "2a", 0, 0, 0], ["Zn", "2c", 0.5, 0, 0.5], ["Zn", "4j", 0, 0.1769, 0.5]]}}, "notes_on_the_results": {"notes": ["The relaxed crystal is itself among the listed phases, one from Alexandria.", "No lower state came from starting with parallel spins."]}, "run_times": {"relaxation_and_ground_state": ["The learned potential PET-MAD, first guess at the structure, which DFT may not use (6 atoms): 12 s on 4 vCPUs (AMD EPYC).", "r²SCAN single point, 5 runs (6 atoms): from 10 s (384 k-points, light settings) to 19 s (1,080 k-points) on 4 vCPUs (AMD EPYC), summing to 70 s.", "r²SCAN relaxation (6 atoms, 432 k-points, 5 steps): 18 s on 4 vCPUs (AMD EPYC).", "r²SCAN single point with band energies (6 atoms, 486 k-points, bands at 415 k-points): 9 s on 16 vCPUs (AMD EPYC).", "Together these used 9.1 vCPU-minutes."]}}